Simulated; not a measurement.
{"formula": "KLiVCl6", "space_group": "C2", "property": "electric field gradients and quadrupole couplings", "method": {"name": "r²SCAN+U+rVV10 (U = 1 eV on V)", "program": "dft", "known_error": "In our tests on 74 crystals, none a known magnet or with a U, 83 quadrupole couplings lay typically 10% from the measured ones, but small ones can be far off, and in four salts with nearly degenerate d orbitals Fe's Mössbauer splittings were mostly 1.6 to 3 times too large."}, "notes": ["The gradients are for atoms at rest. Vzz is the tensor's principal value of largest size. A coupling is the size of eQVzz/h, for the isotope's tabulated quadrupole moment Q (Stone, IAEA, INDC(NDS)-0833, 2021). A site's number counts its element's sites in the structure's order.", "The gradients are those of the magnetic state, whose order, uneven filling of the orbitals or slight distortion can give a site a gradient or an asymmetry that the structure's symmetry forbids. Where it makes a site's atoms differ, the largest is given. An NQR line leaves out the hyperfine field of that order, which would split it.", "The remaining notes are on the crystal's structure and ground state.", "In our tests on five chlorides and bromides, the gap in r²SCAN with a U was up to 1.5 eV too narrow.", "r²SCAN+U+rVV10 can choose the wrong magnetic order, or give one to a crystal that really has none.", "A U can give moments to a compound with one d electron that really has none, as it does the metal SrVO₃, and VO₂, whose ions really pair.", "With a U, an order of the d orbitals can distort a crystal far more than it really does."], "caution": "The crystal's structure or ground state is in some doubt; see the notes after the results.", "structure": {"cell": {"a": 6.356, "b": 10.866, "c": 6.682, "beta": 90.37}, "sites": [["K", "2a", 0, 0, 0], ["Li", "2b", 0, 0.6739, 0.5], ["V", "2b", 0, 0.3341, 0.5], ["Cl", "4c", 0.1333, 0.4909, 0.6977], ["Cl", "4c", 0.168, 0.1908, 0.6994], ["Cl", "4c", 0.2057, 0.8204, 0.7066]], "relaxed_in": "r²SCAN+U+rVV10 (U = 1 eV on V)", "starting_structure": "a calculated one from the Alexandria database"}, "values": {"sites": {"K": {"Vzz_1e21_V_per_m2": -1.02, "asymmetry": 0.03, "isotope": "39K", "quadrupole_coupling_size_MHz": 1.49, "highest_NQR_line_MHz": 0.744}, "Li": {"Vzz_1e21_V_per_m2": 0.015, "asymmetry": 0.54, "isotope": "7Li", "quadrupole_coupling_size_MHz": 0.014, "highest_NQR_line_MHz": 0.008}, "V": {"Vzz_1e21_V_per_m2": 9.87, "asymmetry": 0.19, "isotope": "51V", "quadrupole_coupling_size_MHz": 12.4, "highest_NQR_line_MHz": 2.65}, "Cl1": {"Vzz_1e21_V_per_m2": 11.9, "asymmetry": 0.15, "Vzz_axis": "towards a neighbouring V", "isotope": "35Cl", "quadrupole_coupling_size_MHz": 23.5, "highest_NQR_line_MHz": 11.8}, "Cl2": {"Vzz_1e21_V_per_m2": 11.1, "asymmetry": 0.22, "Vzz_axis": "towards a neighbouring V", "isotope": "35Cl", "quadrupole_coupling_size_MHz": 21.9, "highest_NQR_line_MHz": 11.0}, "Cl3": {"Vzz_1e21_V_per_m2": 11.9, "asymmetry": 0.38, "Vzz_axis": "towards a neighbouring V", "isotope": "35Cl", "quadrupole_coupling_size_MHz": 23.5, "highest_NQR_line_MHz": 12.0}}}, "ground_state": {"method": "r²SCAN+U+rVV10", "program": "dft", "energy_above_hull_meV_per_atom": 38, "magnetic_order": "ferromagnetic", "kind_of_order_is_decided_in_this_method": false}, "notes_on_the_results": {"notes": ["By Löwdin's projections, Cl1's p orbital along the axis of Vzz holds 1.70 electrons, and the two across it 1.90 each on average; Cl2's p orbital along the axis of Vzz holds 1.70 electrons, and the two across it 1.89 each on average; Cl3's p orbital along the axis of Vzz holds 1.71 electrons, and the two across it 1.91 each on average. These counts move charge from anions to cations, so they compare only between sites with like neighbours, and to about 0.03 electron. In our tests such counts followed large changes of a gradient, but not always those of about 10%.", "The remaining notes are on the crystal's structure and ground state.", "The crystal's relaxation began in space group P312 with 9 atoms in the primitive cell, and didn't keep that symmetry.", "The magnetic order is undecided, since the lowest states are too close to rank with confidence.", "The gap depends on the order: in r²SCAN+U+rVV10 and on the same k-points, another state, with opposed spins and no net moment, has a gap that is 0.14 eV wider.", "The electrons with a U may settle in several states, and this is the lowest that a search found in this cell."]}, "run_times": {"this_property": ["r²SCAN+U+rVV10 single point with electric field gradients (9 atoms, 192 k-points, spin-polarised): 48 s on 16 vCPUs (Intel Xeon).", "r²SCAN+U+rVV10 single point (9 atoms, 192 k-points, spin-polarised): 49 s on 16 vCPUs (Intel Xeon).", "Together these used 26 vCPU-minutes."]}}